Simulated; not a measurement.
{"material": "Ge/In₀.₄₃₇₅Al₀.₅₆₂₅As₀.₁₈₇₅P₀.₈₁₂₅ on Ge(110)", "family": "junctions between semiconductors of different families", "design": {"substrate": "Ge", "face": "110", "first": "Ge", "second": "In0.4375Al0.5625As0.1875P0.8125"}, "junction": "Ge/In₀.₄₃₇₅Al₀.₅₆₂₅As₀.₁₈₇₅P₀.₈₁₂₅ on Ge(110)", "substrate": "Ge", "face": "110", "method": "VASP 6.6.1. Each layer is strained to the substrate's lattice and relaxed in r²SCAN+rVV10. Its band edges are HSE06's, plus the shift that spin–orbit coupling gives the valence edge in r²SCAN. A superlattice of the two, relaxed in r²SCAN, lines them up. An alloy's conduction edge is the centre of its lowest unfolded valley. In the second layer, high levels have a lower weight in that centre, which falls to nothing between 1.2 and 1.6 eV above the mean energy of the lower half of the valley's weight. In the second layer, the small cell gives only each valley's mean over its equivalent points, which is split as the same strain splits it in the parent crystals, by their HSE06 runs. A parent with no gap, or with no run under this sign of strain, takes a similar crystal's splitting. An alloy's valence edge comes from the centre of its cell's three top levels, split again by the standard three-band formula, with its parents' calculated splitting under this strain and the cell's own strength of spin–orbit coupling.", "check_against_measurements": {"summary": "Against 14 measured junctions between families, the barrier for holes missed by 0.38 eV on average and by up to 0.75. Ten have germanium or its tin alloy as one side, six of them from one laboratory, and all ten steps came out too large in size. Only two join a III–V to a II–VI, and both came out about 0.2 eV too small. The other two, with silicon and copper chloride, came out 0.6 eV too small, and silicon-rich layers were left out of these rules after that was seen. Ten were measured on (001), where the offset depends on the interface's make-up, and all were calculated on (110). Barriers for electrons missed by 0.34 on average, their changes were no better than predicting none, and the gaps weren't scored.", "properties": {"barrier for holes": {"bar": "missed, with values 0.38 eV off on average against a bar of 0.34, though its error in a change is 0.17 where predicting no change has 0.49", "least_change_taken_as_resolved": "0.65 eV"}}, "failed": {"barrier for electrons": "an error in a change of 0.34 eV, against a bar of 0.17 and 0.33 for predicting no change"}}, "limits": "The atoms are at rest and the interfaces abrupt. Each layer is taken as coherent and uniform, whether or not it could be grown so. This method's gaps are mostly too small, by up to about 0.3 eV in cubic III–V compounds, 0.5 in cubic II–VI ones and 0.9 in ZnO, so it can close a narrow gap that is really open. Real interfaces between families mix and dope each other, which is left out. Against the centre of the top levels in cells of 256 atoms, in r²SCAN without spin–orbit coupling, an alloy's valence edge was mostly within 0.04 eV, but up to 0.12 too low in alloys of very unlike anions, whose highest, partly localised level lay up to 0.18 above it. The small cell also mixes the valleys, so the conduction edge can lie 0.3 eV or more above the cell's lowest level, and is then uncertain by about 0.1. The check against measurements was made without the lower weight of high levels or the parents' splitting of the valleys, so it doesn't test those steps.", "definition": "A barrier is the step in energy that a carrier meets in passing from the first layer into the second, as the mean of the superlattice's two interfaces. For electrons it is the second layer's conduction edge less the first's, and for holes the first layer's valence edge less the second's.", "barriers_eV": {"HSE06": {"electrons": 0.158, "holes": 1.175}, "HSE06 with spin–orbit coupling": {"electrons": 0.158, "holes": 1.233}}, "alignment_as_calculated": "of type I, with both carriers in the first layer, though its smaller barrier is near enough to zero for the method's error to change the type", "first_layer": {"material": "Ge", "cell": "four atoms", "unstrained_a_by_Vegards_law_A": 5.65, "mean_strain_in_plane_percent": 0.0, "strain_along_growth_axis_percent": -0.0, "mean_tensile_stress_in_plane_GPa": -0.1, "mean_bond_lengths_A": {"Ge–Ge": 2.447}, "band_gap_eV": {"HSE06": 0.812, "HSE06 with spin–orbit coupling": 0.716}, "HSE06_valleys_above_conduction_edge_eV": {"L": [-0.0, -0.0, 0.0, 0.0], "Γ": [0.09], "Δ": [0.24, 0.24, 0.24], "X": [0.44, 0.44, 0.44]}, "r2SCAN_splitting_of_top_two_valence_bands_eV": 0.0, "structure_before_relaxing": {"cell_A": [[3.995, 0.0, 0.0], [0.0, 5.65, 0.0], [0.0, 0.0, 3.995]], "symbols": ["Ge", "Ge", "Ge", "Ge"], "positions_A": [[0.0, 0.0, 0.999], [0.0, 1.412, 2.996], [1.998, 2.825, 2.996], [1.998, 4.238, 0.999]]}, "structure_after_relaxing": {"cell_A": [[3.995, 0.0, 0.0], [0.0, 5.65, 0.0], [0.0, 0.0, 3.995]], "symbols": ["Ge", "Ge", "Ge", "Ge"], "positions_A": [[0.0, 0.0, 0.999], [0.0, 1.412, 2.996], [1.998, 2.825, 2.996], [1.998, 4.238, 0.999]]}}, "second_layer": {"material": "In0.4375Al0.5625As0.1875P0.8125", "cell": "one special quasirandom structure of 32 atoms", "unstrained_a_by_Vegards_law_A": 5.686, "mean_strain_in_plane_percent": -0.63, "strain_along_growth_axis_percent": 0.17, "mean_tensile_stress_in_plane_GPa": -0.8, "mean_bond_lengths_A": {"Al–As": 2.439, "Al–P": 2.378, "In–As": 2.596, "In–P": 2.53}, "band_gap_eV": {"HSE06": 2.145, "HSE06 with spin–orbit coupling": 2.107}, "HSE06_valleys_above_conduction_edge_eV": {"X": [0.05, 0.05, 0.0], "Δ": [0.15, 0.15, 0.11], "Γ": [0.43], "L": [0.63, 0.63, 0.53, 0.53]}, "splitting_of_top_two_valence_bands_from_its_parents_under_this_strain_eV": 0.044, "small_cells_own_highest_level_above_the_valence_edge_eV": 0.033, "structure_before_relaxing": {"cell_A": [[7.99, 0.0, 0.0], [0.0, 11.3, 0.0], [0.0, 0.0, 8.072]], "symbols": ["In", "As", "In", "P", "Al", "P", "Al", "P", "Al", "As", "In", "P", "Al", "P", "In", "P", "In", "P", "Al", "P", "In", "P", "Al", "P", "In", "As", "Al", "P", "Al", "P", "Al", "P"], "positions_A": [[0.0, 0.0, 1.009], [0.0, 1.412, 3.027], [1.998, 2.825, 3.027], [1.998, 4.238, 1.009], [0.0, 0.0, 5.045], [0.0, 1.412, 7.063], [1.998, 2.825, 7.063], [1.998, 4.238, 5.045], [0.0, 5.65, 1.009], [0.0, 7.062, 3.027], [1.998, 8.475, 3.027], [1.998, 9.888, 1.009], [0.0, 5.65, 5.045], [0.0, 7.062, 7.063], [1.998, 8.475, 7.063], [1.998, 9.888, 5.045], [3.995, 0.0, 1.009], [3.995, 1.412, 3.027], [5.993, 2.825, 3.027], [5.993, 4.238, 1.009], [3.995, 0.0, 5.045], [3.995, 1.412, 7.063], [5.993, 2.825, 7.063], [5.993, 4.238, 5.045], [3.995, 5.65, 1.009], [3.995, 7.062, 3.027], [5.993, 8.475, 3.027], [5.993, 9.888, 1.009], [3.995, 5.65, 5.045], [3.995, 7.062, 7.063], [5.993, 8.475, 7.063], [5.993, 9.888, 5.045]]}, "structure_after_relaxing": {"cell_A": [[7.99, 0.0, 0.0], [0.0, 11.3, 0.0], [0.0, 0.0, 8.055]], "symbols": ["In", "As", "In", "P", "Al", "P", "Al", "P", "Al", "As", "In", "P", "Al", "P", "In", "P", "In", "P", "Al", "P", "In", "P", "Al", "P", "In", "As", "Al", "P", "Al", "P", "Al", "P"], "positions_A": [[-0.05, 0.015, 0.936], [-0.114, 1.406, 3.128], [1.994, 2.916, 3.051], [1.897, 4.244, 0.887], [-0.043, 0.002, 5.104], [-0.016, 1.506, 6.933], [1.966, 2.867, 7.015], [1.999, 4.353, 5.157], [-0.045, 5.583, 0.942], [-0.098, 6.911, 3.017], [1.955, 8.494, 3.056], [2.011, 9.897, 0.982], [-0.045, 5.594, 5.096], [-0.114, 6.947, 7.047], [1.968, 8.41, 7.015], [1.907, 10.009, 5.065], [4.058, 0.045, 0.977], [4.101, 1.528, 3.018], [5.985, 2.911, 3.049], [6.097, 4.115, 0.988], [4.056, 0.044, 5.06], [4.002, 1.614, 7.046], [6.016, 2.859, 7.018], [5.987, 4.225, 5.055], [4.041, 5.609, 0.949], [4.087, 7.033, 3.133], [6.031, 8.487, 3.051], [5.991, 9.694, 0.981], [4.037, 5.602, 5.101], [4.102, 7.058, 6.936], [6.019, 8.416, 7.022], [6.103, 9.805, 5.069]]}}, "superlattice_before_relaxing": {"cell_A": [[7.99, 0.0, 0.0], [0.0, 11.3, 0.0], [0.0, 0.0, 32.091]], "symbols": ["Ge", "Ge", "Ge", "Ge", "Ge", "Ge", "Ge", "Ge", "Ge", "Ge", "Ge", "Ge", "Ge", "Ge", "Ge", "Ge", "Ge", "Ge", "Ge", "Ge", "Ge", "Ge", "Ge", "Ge", "Ge", "Ge", "Ge", "Ge", "Ge", "Ge", "Ge", "Ge", "Ge", "Ge", "Ge", "Ge", "Ge", "Ge", "Ge", "Ge", "Ge", "Ge", "Ge", "Ge", "Ge", "Ge", "Ge", "Ge", "Ge", "Ge", "Ge", "Ge", "Ge", "Ge", "Ge", "Ge", "Ge", "Ge", "Ge", "Ge", "Ge", "Ge", "Ge", "Ge", "In", "As", "In", "P", "Al", "P", "Al", "P", "Al", "As", "In", "P", "Al", "P", "In", "P", "In", "P", "Al", "P", "In", "P", "Al", "P", "In", "As", "Al", "P", "Al", "P", "Al", "P", "In", "As", "In", "P", "Al", "P", "Al", "P", "Al", "As", "In", "P", "Al", "P", "In", "P", "In", "P", "Al", "P", "In", "P", "Al", "P", "In", "As", "Al", "P", "Al", "P", "Al", "P"], "positions_A": [[7.99, 0.0, 0.999], [7.99, 1.412, 2.996], [1.998, 2.825, 2.996], [1.998, 4.238, 0.999], [7.99, 0.0, 4.994], [7.99, 1.412, 6.992], [1.998, 2.825, 6.992], [1.998, 4.238, 4.994], [7.99, 0.0, 8.989], [7.99, 1.412, 10.987], [1.998, 2.825, 10.987], [1.998, 4.238, 8.989], [7.99, 0.0, 12.984], [7.99, 1.412, 14.982], [1.998, 2.825, 14.982], [1.998, 4.238, 12.984], [7.99, 5.65, 0.999], [7.99, 7.062, 2.996], [1.998, 8.475, 2.996], [1.998, 9.888, 0.999], [7.99, 5.65, 4.994], [7.99, 7.062, 6.992], [1.998, 8.475, 6.992], [1.998, 9.888, 4.994], [7.99, 5.65, 8.989], [7.99, 7.062, 10.987], [1.998, 8.475, 10.987], [1.998, 9.888, 8.989], [7.99, 5.65, 12.984], [7.99, 7.062, 14.982], [1.998, 8.475, 14.982], [1.998, 9.888, 12.984], [3.995, 0.0, 0.999], [3.995, 1.412, 2.996], [5.993, 2.825, 2.996], [5.993, 4.238, 0.999], [3.995, 0.0, 4.994], [3.995, 1.412, 6.992], [5.993, 2.825, 6.992], [5.993, 4.238, 4.994], [3.995, 0.0, 8.989], [3.995, 1.412, 10.987], [5.993, 2.825, 10.987], [5.993, 4.238, 8.989], [3.995, 0.0, 12.984], [3.995, 1.412, 14.982], [5.993, 2.825, 14.982], [5.993, 4.238, 12.984], [3.995, 5.65, 0.999], [3.995, 7.062, 2.996], [5.993, 8.475, 2.996], [5.993, 9.888, 0.999], [3.995, 5.65, 4.994], [3.995, 7.062, 6.992], [5.993, 8.475, 6.992], [5.993, 9.888, 4.994], [3.995, 5.65, 8.989], [3.995, 7.062, 10.987], [5.993, 8.475, 10.987], [5.993, 9.888, 8.989], [3.995, 5.65, 12.984], [3.995, 7.062, 14.982], [5.993, 8.475, 14.982], [5.993, 9.888, 12.984], [7.94, 0.015, 16.917], [7.876, 1.406, 19.109], [1.994, 2.916, 19.032], [1.897, 4.244, 16.867], [7.947, 0.002, 21.085], [7.975, 1.506, 22.913], [1.966, 2.867, 22.995], [1.999, 4.353, 21.137], [7.946, 5.583, 16.922], [7.892, 6.911, 18.998], [1.955, 8.494, 19.036], [2.011, 9.897, 16.962], [7.945, 5.594, 21.076], [7.876, 6.947, 23.028], [1.968, 8.41, 22.995], [1.907, 10.009, 21.045], [4.058, 0.045, 16.958], [4.101, 1.528, 18.998], [5.985, 2.911, 19.029], [6.097, 4.115, 16.969], [4.056, 0.044, 21.04], [4.002, 1.614, 23.026], [6.016, 2.859, 22.999], [5.987, 4.225, 21.036], [4.041, 5.609, 16.929], [4.087, 7.033, 19.114], [6.031, 8.487, 19.031], [5.991, 9.694, 16.962], [4.037, 5.602, 21.081], [4.102, 7.058, 22.916], [6.019, 8.416, 23.002], [6.103, 9.805, 21.049], [7.94, 0.015, 24.972], [7.876, 1.406, 27.164], [1.994, 2.916, 27.087], [1.897, 4.244, 24.922], [7.947, 0.002, 29.14], [7.975, 1.506, 30.968], [1.966, 2.867, 31.05], [1.999, 4.353, 29.193], [7.946, 5.583, 24.977], [7.892, 6.911, 27.053], [1.955, 8.494, 27.091], [2.011, 9.897, 25.018], [7.945, 5.594, 29.131], [7.876, 6.947, 31.083], [1.968, 8.41, 31.05], [1.907, 10.009, 29.1], [4.058, 0.045, 25.013], [4.101, 1.528, 27.053], [5.985, 2.911, 27.084], [6.097, 4.115, 25.024], [4.056, 0.044, 29.095], [4.002, 1.614, 31.081], [6.016, 2.859, 31.054], [5.987, 4.225, 29.091], [4.041, 5.609, 24.985], [4.087, 7.033, 27.169], [6.031, 8.487, 27.087], [5.991, 9.694, 25.017], [4.037, 5.602, 29.136], [4.102, 7.058, 30.971], [6.019, 8.416, 31.058], [6.103, 9.805, 29.105]]}, "superlattice_after_relaxing": {"cell_A": [[7.99, 0.0, 0.0], [0.0, 11.3, 0.0], [0.0, 0.0, 32.091]], "symbols": ["Ge", "Ge", "Ge", "Ge", "Ge", "Ge", "Ge", "Ge", "Ge", "Ge", "Ge", "Ge", "Ge", "Ge", "Ge", "Ge", "Ge", "Ge", "Ge", "Ge", "Ge", "Ge", "Ge", "Ge", "Ge", "Ge", "Ge", "Ge", "Ge", "Ge", "Ge", "Ge", "Ge", "Ge", "Ge", "Ge", "Ge", "Ge", "Ge", "Ge", "Ge", "Ge", "Ge", "Ge", "Ge", "Ge", "Ge", "Ge", "Ge", "Ge", "Ge", "Ge", "Ge", "Ge", "Ge", "Ge", "Ge", "Ge", "Ge", "Ge", "Ge", "Ge", "Ge", "Ge", "In", "As", "In", "P", "Al", "P", "Al", "P", "Al", "As", "In", "P", "Al", "P", "In", "P", "In", "P", "Al", "P", "In", "P", "Al", "P", "In", "As", "Al", "P", "Al", "P", "Al", "P", "In", "As", "In", "P", "Al", "P", "Al", "P", "Al", "As", "In", "P", "Al", "P", "In", "P", "In", "P", "Al", "P", "In", "P", "Al", "P", "In", "As", "Al", "P", "Al", "P", "Al", "P"], "positions_A": [[7.966, 0.091, 0.98], [7.983, 1.553, 2.953], [1.997, 2.965, 2.967], [1.988, 4.28, 0.911], [7.99, 0.123, 4.941], [7.987, 1.547, 6.934], [1.995, 2.963, 6.968], [1.996, 4.37, 4.966], [7.987, 0.138, 8.931], [7.988, 1.548, 10.922], [1.998, 2.956, 10.974], [1.997, 4.373, 8.973], [7.992, 0.144, 12.91], [7.981, 1.511, 14.911], [1.982, 2.919, 14.939], [1.992, 4.386, 12.969], [7.975, 5.692, 0.988], [7.987, 7.207, 2.929], [2.0, 8.619, 2.997], [1.998, 10.016, 1.008], [7.991, 5.791, 4.939], [7.989, 7.192, 6.952], [1.996, 8.605, 6.991], [1.998, 10.01, 4.999], [7.987, 5.786, 8.959], [7.99, 7.208, 10.954], [1.999, 8.618, 10.976], [1.996, 10.029, 8.978], [7.993, 5.807, 12.954], [7.983, 7.075, 15.039], [1.973, 8.521, 14.935], [1.988, 10.023, 12.986], [4.02, 0.094, 1.003], [4.002, 1.551, 2.973], [5.992, 2.966, 2.989], [6.003, 4.257, 0.924], [3.993, 0.126, 4.96], [3.996, 1.551, 6.949], [5.993, 2.966, 6.973], [5.993, 4.38, 4.976], [3.996, 0.138, 8.943], [3.995, 1.538, 10.942], [5.99, 2.957, 10.991], [5.991, 4.369, 8.983], [3.991, 0.14, 12.943], [4.002, 1.54, 14.932], [6.006, 2.924, 14.947], [5.998, 4.401, 12.982], [4.012, 5.681, 0.982], [3.997, 7.195, 2.925], [5.988, 8.624, 2.941], [5.993, 9.928, 0.864], [3.993, 5.788, 4.935], [3.994, 7.195, 6.94], [5.992, 8.606, 6.971], [5.99, 10.011, 4.963], [3.996, 5.785, 8.936], [3.993, 7.203, 10.924], [5.99, 8.618, 10.996], [5.992, 10.022, 8.977], [3.992, 5.793, 12.91], [3.998, 7.166, 14.908], [6.013, 8.521, 14.98], [6.0, 10.034, 13.019], [7.951, -0.081, 16.952], [7.879, 1.283, 19.164], [1.995, 2.785, 19.066], [1.916, 4.178, 16.929], [7.952, -0.12, 21.133], [7.978, 1.373, 22.969], [1.97, 2.734, 23.027], [2.001, 4.22, 21.176], [7.958, 5.515, 16.978], [7.892, 6.776, 19.081], [1.955, 8.352, 19.02], [2.009, 9.751, 16.919], [7.946, 5.453, 21.138], [7.878, 6.823, 23.069], [1.97, 8.288, 22.988], [1.907, 9.884, 21.028], [4.045, -0.053, 16.967], [4.096, 1.399, 19.034], [5.981, 2.778, 19.052], [6.079, 4.072, 17.022], [4.058, -0.081, 21.076], [4.002, 1.48, 23.068], [6.016, 2.722, 23.023], [5.986, 4.089, 21.065], [4.034, 5.592, 16.954], [4.087, 6.907, 19.2], [6.031, 8.342, 19.097], [5.99, 9.624, 17.076], [4.037, 5.465, 21.146], [4.104, 6.929, 22.973], [6.019, 8.288, 23.027], [6.107, 9.686, 21.089], [7.944, -0.114, 25.03], [7.875, 1.286, 27.226], [1.995, 2.79, 27.095], [1.9, 4.12, 24.942], [7.949, -0.139, 29.193], [7.98, 1.359, 31.062], [1.976, 2.744, 31.065], [2.001, 4.213, 29.202], [7.948, 5.452, 25.007], [7.891, 6.772, 27.081], [1.952, 8.358, 27.091], [2.012, 9.764, 25.021], [7.946, 5.452, 29.158], [7.896, 6.903, 31.047], [1.988, 8.373, 31.099], [1.911, 9.886, 29.082], [4.057, -0.087, 25.055], [4.102, 1.405, 27.094], [5.984, 2.785, 27.085], [6.098, 3.989, 25.036], [4.058, -0.091, 29.129], [3.999, 1.449, 31.158], [6.008, 2.744, 31.052], [5.984, 4.085, 29.084], [4.042, 5.485, 25.044], [4.088, 6.903, 27.239], [6.033, 8.348, 27.076], [5.992, 9.568, 25.03], [4.036, 5.465, 29.209], [4.091, 6.928, 31.069], [6.006, 8.343, 31.023], [6.099, 9.677, 29.057]]}, "run_times": ["r²SCAN+rVV10 relaxation of a strained layer in VASP, 2 runs (4 to 32 atoms): 65 to 1,035 s each on 16 vCPUs (Intel Xeon).", "r²SCAN and HSE06 levels of a strained layer in VASP, 2 runs (4 to 32 atoms): 246 to 907 s each on 16 vCPUs (AMD EPYC, Intel Xeon).", "r²SCAN levels of a strained layer, without and with spin–orbit coupling, in VASP, 2 runs (4 to 32 atoms): 62 to 408 s each on 16 vCPUs (AMD EPYC, Intel Xeon).", "r²SCAN relaxation of the superlattice in VASP (128 atoms): 1,990 s on 60 vCPUs (Intel Xeon)."]}